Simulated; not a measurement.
{"property": "capture of carriers at a defect's level", "host": "β-Ga₂O₃", "formula": "Ga2O3", "space_group": "C2/m", "defect": "Al on a site of Ga next to Fe on a site of Ga", "symbol": "Al_Ga–Fe_Ga", "level": "(+1/0)", "lies_on": "site 2 of Ga's 2 kinds (6 O at a mean 2.00 Å in the crystal) and site 2 of Ga's 2 kinds (6 O at a mean 2.00 Å in the crystal)", "series": ["Capture at the levels of Al_Ga–Fe_Ga in β-Ga₂O₃", "Capture at the (+1/0) level of Al_Ga in β-Ga₂O₃, alone and with a neighbouring defect", "Capture at the (+1/0) level of Fe_Ga in β-Ga₂O₃, alone and with a neighbouring defect"], "method": "Every value is calculated by DFT, and not measured, in our plane-wave PAW DFT code. Each is under its method's name: the screened hybrid HSE06; DD-r²SCAN, which is r²SCAN with a share of 1/ε∞ = 0.265 of unscreened exact exchange; the middle-range hybrid HISS; or plain r²SCAN, whose gap is too narrow. The cell has 170 sites, on r²SCAN's lattice, with one mean-value k-point and smooth cutoffs centred on 510 eV (HSE06 and HISS) and 540 eV (DD-r²SCAN and r²SCAN). Each charge's start came from a search of many sites, shapes and spins in r²SCAN and HSE06, on an earlier build. HSE06 relaxed those starts. To find two states that a downhill path joins, one charge's structure is then given the other charge and relaxed. Each method relaxed both states at those spins, and followed each along the line through the minima, with closed shells kept unpolarised. Lower electronic states were searched for at both minima's structures, and not at the other points. The points take a looser SCF tolerance than the default, which moved a test's energy by under 0.2 meV. Where the carrier leaves its orbital on the defect, the difference of the two curves is extended as a straight line. Levels have Kumagai and Oba's correction (Phys. Rev. B 89, 195205), and count from that method's own band edges. The ions beyond the cell are added, as a second vibration that a point charge displaces, to the relaxation energies, Huang–Rhys factors, light, barriers and cross-sections. Cross-sections follow Alkauskas, Yan and Van de Walle (Phys. Rev. B 90, 075202), on each method's anharmonic curves. All take HSE06's electron–phonon coupling with the bands within 26 meV of the edge, uncorrected for the cell's charge, and a point charge's Sommerfeld factor at HSE06's harmonic mean mass. That analysis is by our own code. There is no spin–orbit coupling, dispersion term, vibrational entropy or narrowing of the gap by vibrations.", "lab_check": {"result": "This kind missed most of the marks that were set before it was compared with measurements. Only its levels passed. The figures are HSE06's, mostly for Si, Ge and GaN, and no gate oxide or silicon nitride was checked.", "levels": "Passed in HSE06 and DD-r²SCAN, and missed in the other two. 55 of 57 were found, and missed by 0.13 eV on average (10% of the gap), and by up to 0.67. DD-r²SCAN's missed by 0.13, HISS's by 0.18 and r²SCAN's by 0.28. Differences within a host missed by 0.14 eV, which is 90% of their mean size, though those over 0.2 eV had the right sign in 93% of pairs. The only three in oxides (Ga₂O₃ and ZnO) were all about 0.4 eV too shallow (34 to 71% of their depth). HSE06's gaps of GaN and AlN are 8% too narrow, and the other hybrids' 5 to 16% too wide. Oxides' gaps may be further off.", "relaxation_energies": "Missed. 20 were too large by 0.17 eV on average (53% of the measured mean), as an offset and not a factor, and the other hybrids' were larger still. In GaN about 0.07 eV of that comes from how the measured ones are defined. Changes within a host were good to 28%, and those over 0.1 eV had the right sign in 96% of pairs. Ten phonon energies were 37% too low, largely as they leave out the ions beyond the cell.", "light": "Missed. All 16 energies were too low, by 0.45 eV on average (17%; DD-r²SCAN's missed by 12% and HISS's by 11%) and by up to 1.3 in ZnO, though changes over 0.2 eV within a host all had the right sign. Ten widths in GaN were within 11% on average, but their order was unreliable.", "cross_sections": "Missed badly. 30 of 44 got a value. The 16 that release under three times their relaxation energy were off by a median factor of 10, and by up to 10⁵. The other 14 were off by a median factor of about 6,000, and by up to 10¹⁰ or more, nearly all too low, as were all 7 at attractive centres.", "barriers": "Missed. The cross-sections' own had a value for only 11, which missed by 0.02 eV on average, or as much as their size. Of the 16 classical barriers on the curves, 8 were under 0.1 eV, and the rest were 0.12 to 2.3 eV. So a high barrier or a small cross-section here doesn't show that the real capture is slow."}, "known_error": "A random sample, of 69 levels of 25 defects, was repeated in HSE06 in a cell about twice as large, at one k-point. In gaps over 2 eV the levels moved by 0.3% of the gap on average, the relaxation energies by 1.5% of their mean and the barriers by 5% of theirs. In narrower gaps those were 1.3%, 7% and 27%, the last mostly in a few cases. Cross-sections typically moved under twofold, but at worst by over 10⁵ (in Ge). By the later, fuller set of those repeats, about one in nine distances between the minima, and one in seven Huang–Rhys factors, moved by 10% or more. Searching 26 crossings in all coordinates changed their barriers by about 20% of their mean, and lowered 5 by over 0.1 eV. In a small cell, VASP's HSE06 repeated 172 sums of the two relaxation energies to 0.3% of their mean in the wider gaps, and to 0.5% in the narrower. In one more it ended in another electronic state, and was 55% higher. A barrier that rests on an extended curve is rough. Searching 61 defects again, with three times the random moves, found a lower state at 7 of their 183 stable charges (4%).", "definitions": "Q is the mass-weighted distance along the straight line from the higher charge's minimum (x = 0) to the lower's (x = 1). A charge's relaxation energy is its energy at the other's structure above its own minimum. Its phonon energy is from the cell's curvature along Q about that minimum, and its Huang–Rhys factor counts the phonons in its relaxation. A barrier on the curves is the least classical energy at which the two states meet, with the carrier at its band's edge. Tunnelling or a crossing off the line can make a real activation energy far lower, and a repulsive centre's field adds to it. Marcus's is (released − λ)²/4λ, for the mean relaxation energy λ, where the two are within twofold. A capture is inverted if it releases more than the final charge's relaxation energy. Light's energies are vertical ones, between the level and that band's edge. They're given where they lie in the gap and both charges keep the carrier on the defect, and don't show that it glows. A width is at half height, for a Gaussian. It takes one vibration along the line for all those in the cell, and so is narrower than they would give wherever soft and stiff ones both take part. A cross-section is for direct capture by many phonons alone, into one final structure, and is the coefficient over √(3kT/m), with the density-of-states mass. It leaves out capture through excited or hydrogen-like states, other vibrations, Auger capture and light, so a real one can be far larger. The carrier is taken to be in its band, though many oxides trap holes by themselves. A host's atom between the sites, with an empty site beside it, has sometimes just swung aside by about 1 Å, with its bonds whole. A small v is a vacancy.", "notes_with_values_in_HSE06_unless_they_name_another_method": ["In this host HSE06 traps a hole with no defect, about 0.24 eV from its band's edge. So a defect binds one only by as much as its level is deeper than that.", "Some of these results are doubtful; see the notes after them."], "band_gap_eV": {"HSE06": 4.21, "DD-r²SCAN": 5.54, "HISS": 5.39, "r²SCAN": 3.02}, "level_above_valence_band_eV": {"HSE06": 0.64, "DD-r²SCAN": 0.89, "HISS": 0.79, "r²SCAN": 0.48}, "distance_between_the_minima_u½Å": {"HSE06": 1.99, "DD-r²SCAN": 1.99, "HISS": 2.14, "r²SCAN": 1.81}, "longest_move_of_an_atom_Å": {"HSE06": 0.15, "DD-r²SCAN": 0.14, "HISS": 0.16, "r²SCAN": 0.15}, "part_of_each_relaxation_energy_from_ions_beyond_the_cell_eV": 0.3, "states": [{"charge": 1, "net_spin_μB": 4, "structure_in_HSE06": "One Al lies on a 6-fold site of Ga, with 6 O at 1.87 to 1.99 Å. One Fe lies on a 6-fold site of Ga, with 6 O at 1.85 to 2.17 Å. Those two atoms are 3.07 Å apart.", "relaxation_is_a_rough_one_from_an_extended_curve_in": "r²SCAN", "relaxation_energy_eV": {"HSE06": 0.92, "DD-r²SCAN": 0.9, "HISS": 1.02, "r²SCAN": 0.83}, "phonon_energy_meV": {"HSE06": 40, "DD-r²SCAN": 39, "HISS": 40, "r²SCAN": 40}, "Huang_Rhys_factor": {"HSE06": 19.0, "DD-r²SCAN": 19.0, "HISS": 22.0, "r²SCAN": 17.0}}, {"charge": 0, "net_spin_μB": 5, "structure_in_HSE06": "One Al lies on a 6-fold site of Ga, with 6 O at 1.89 to 2.00 Å. One Fe lies on a 6-fold site of Ga, with 6 O at 1.95 to 2.14 Å. Those two atoms are 3.03 Å apart.", "relaxation_energy_eV": {"HSE06": 1.17, "DD-r²SCAN": 1.16, "HISS": 1.3, "r²SCAN": 1.02}, "phonon_energy_meV": {"HSE06": 41, "DD-r²SCAN": 42, "HISS": 41, "r²SCAN": 42}, "Huang_Rhys_factor": {"HSE06": 25.0, "DD-r²SCAN": 24.0, "HISS": 28.0, "r²SCAN": 21.0}}], "electron_capture": {"reaction": "Al_Ga–Fe_Ga(+1) + e⁻ → Al_Ga–Fe_Ga(0)", "centre": "attractive", "energy_released_eV": {"HSE06": 3.57, "DD-r²SCAN": 4.65, "HISS": 4.6, "r²SCAN": 2.54}, "Marcus's_barrier_eV": {"HSE06": 1.53, "DD-r²SCAN": "over 2.5", "HISS": "over 2.5", "r²SCAN": 0.71}, "emitted_light_eV": {"HSE06": 2.4, "DD-r²SCAN": 3.5, "HISS": 3.3, "r²SCAN": 1.52}, "its_width_at_0_K_eV": {"HSE06": 0.61, "DD-r²SCAN": 0.61, "HISS": 0.64, "r²SCAN": 0.57}, "doubts_on_the_cross_section": "In HSE06 the capture releases over three times its relaxation energy, where one vibration gives far too little, and other routes usually take over. The coupling is that of one of several orbitals of nearly the same energy, so the carrier's own may differ. An attractive centre often captures much faster through its hydrogen-like states.", "direct_multiphonon_cross_section_at_300_K_cm²": {"HSE06": 7.5e-24, "DD-r²SCAN": "under 1e-24", "HISS": "under 1e-24", "r²SCAN": 3e-19}, "in_HSE06": {"coupling_eV_per_u½Å": 0.019, "coupling_taken_at": "Al_Ga–Fe_Ga(0)", "Sommerfeld_factor_at_300_K": 7.7, "coefficient_at_300_K_cm³_per_s": 1.7e-16, "cross_section_cm²": {"150 K": "under 1e-24", "450 K": 1.9e-22}, "its_activation_energy_near_300_K_eV": 0.18}}, "hole_capture": {"reaction": "Al_Ga–Fe_Ga(0) + h⁺ → Al_Ga–Fe_Ga(+1)", "centre": "neutral", "energy_released_eV": {"HSE06": 0.64, "DD-r²SCAN": 0.89, "HISS": 0.79, "r²SCAN": 0.48}, "barrier_rests_on_an_extended_curve_in": "DD-r²SCAN and r²SCAN", "barrier_on_the_curves_eV": {"HSE06": 0.03, "DD-r²SCAN": 0.0, "HISS": 0.02, "r²SCAN": 0.04}, "Marcus's_barrier_eV": {"HSE06": 0.04, "DD-r²SCAN": 0.0, "HISS": 0.03, "r²SCAN": 0.05}, "absorbed_light_that_frees_the_carrier_eV": {"HSE06": 1.81, "DD-r²SCAN": 2.05, "HISS": 2.09, "r²SCAN": 1.5}, "direct_multiphonon_cross_section_at_300_K_cm²": {"HSE06": 2.3e-15, "DD-r²SCAN": 5.3e-15, "HISS": 3.7e-15, "r²SCAN": 1.1e-15}, "its_range_among_the_hybrids_in_decades": 0.4, "in_HSE06": {"coupling_eV_per_u½Å": 0.017, "coupling_taken_at": "Al_Ga–Fe_Ga(+1)", "Sommerfeld_factor_at_300_K": 1.0, "coefficient_at_300_K_cm³_per_s": 1.4e-08, "cross_section_cm²": {"150 K": 3.1e-15, "450 K": 1.9e-15}, "its_activation_energy_near_300_K_eV": -0.01}}, "agreement_between_methods": {"the_level_lies": {"in the gap's lower half": "HSE06, DD-r²SCAN, HISS and r²SCAN"}, "the_lower_barrier_on_the_curves_is": {"the hole's": "HSE06, DD-r²SCAN, HISS and r²SCAN"}, "the_electron's_capture_is": {"inverted": "HSE06, DD-r²SCAN, HISS and r²SCAN"}, "the_hole's_capture_is": {"not inverted": "HSE06, DD-r²SCAN, HISS and r²SCAN"}, "range_of_λ_among_the_hybrids_as_percent_of_its_mean": 12}, "atoms_in_HSE06": {"orbital_that_takes_the_carrier": "By Löwdin's projections at x = 0.5 and one k-point, which can make like atoms differ, it has 27% on Fe1 (mostly d), 20% on O5 (mostly p), 15% on O1 (mostly p), 13% on O2 (mostly p) and 11% on O10 (mostly p), and 2% on the half of the atoms that is furthest from the defect.", "bonds_and_near_distances_that_change_most_Å_from_+1_to_0": ["O5–Fe1 1.891 → 2.046", "O10–Fe1 1.982 → 2.137", "O5–Ga1 2.181 → 2.065", "Ga2–O10 2.186 → 2.069", "O1–Fe1 1.854 → 1.959", "O1–Al1 1.992 → 1.889"], "columns": "atom | place at x = 0, in Å from the defect's middle | move to x = 1, in Å | moments at x = 0 and 1, in μB | Bader charges likewise", "nearest_atoms": ["Al1 | -0.01 1.53 0.05 | 0.01 -0.02 -0.07 | 0.01 0.01 | 2.59 2.59", "Fe1 | 0.01 -1.53 -0.05 | -0.01 0.02 -0.03 | 3.55 4.24 | 2.04 1.97", "O1 | 0.28 -0.05 -1.13 | 0.04 0.12 -0.07 | 0.06 0.14 | -1.26 -1.42", "O2 | -1.82 -1.53 -0.36 | -0.11 0.00 -0.02 | 0.06 0.11 | -1.22 -1.32", "O3 | -1.84 1.50 -0.34 | -0.02 0.00 -0.02 | 0.00 0.00 | -1.43 -1.43", "O4 | 0.32 2.94 -1.16 | -0.01 0.03 -0.02 | 0.00 0.00 | -1.44 -1.44", "O5 | 1.80 -1.51 0.55 | 0.11 -0.01 0.10 | -0.03 0.09 | -1.21 -1.34", "O6 | 1.84 1.50 0.62 | 0.01 0.01 -0.01 | 0.00 0.00 | -1.43 -1.43", "O7 | -0.17 2.98 1.36 | 0.00 -0.01 -0.02 | 0.00 0.00 | -1.43 -1.42", "O8 | 0.34 -3.07 -1.23 | 0.01 0.01 0.01 | 0.18 0.14 | -1.28 -1.32", "O9 | -0.17 0.09 1.38 | 0.00 -0.02 -0.04 | 0.09 0.07 | -1.41 -1.42", "O10 | -0.16 -2.95 1.32 | 0.01 -0.12 0.05 | 0.00 0.07 | -1.26 -1.34", "Ga1 | 1.70 0.04 2.08 | 0.02 -0.04 -0.04 | 0.00 0.01 | 2.05 2.05", "Ga2 | 0.02 -4.61 -0.09 | -0.02 0.04 0.05 | 0.01 0.01 | 2.05 2.05"]}, "curves_in_HSE06": {"columns": "x | Q in u½Å | the cell's energy in eV above its own minimum, of Al_Ga–Fe_Ga(+1) | of Al_Ga–Fe_Ga(0). Brackets mark a point that the curve leaves out, as one charge's electrons are changing their state there or before it, and a dash one that wasn't obtained.", "points": ["-1.24 | -2.48 | 1.427 | 4.895", "-0.85 | -1.70 | 0.624 | 3.208", "-0.44 | -0.88 | 0.159 | 1.881", "0.00 | 0.00 | 0.000 | 0.870", "0.25 | 0.50 | 0.045 | 0.480", "0.50 | 1.00 | 0.174 | 0.209", "0.75 | 1.50 | 0.375 | 0.052", "1.00 | 1.99 | 0.622 | 0.000", "1.41 | 2.81 | (0.857) | 0.134", "1.87 | 3.74 | – | 0.592", "2.35 | 4.69 | – | 1.394", "2.86 | 5.71 | – | 2.596"]}, "host_crystal": {"primitive_cell_Å": ["0.0000 3.0398 0.0000", "-1.3888 0.0000 5.6410", "6.1283 -1.5199 0.0022"], "supercell_matrix": [[-2, -2, -1], [-4, 1, 0], [1, -1, -2]], "nearest_image_Å": 12.6, "means_over_directions_in_r²SCAN": {"optical_permittivity": 3.78, "static_permittivity": 11.0, "mean_longitudinal_optical_phonon_meV": 80}, "masses_of_one_band_and_valley_in_HSE06": {"electron": {"density_of_states": 0.27, "harmonic_mean": 0.27}, "hole": {"density_of_states": 3.7, "harmonic_mean": 3.6}}}, "notes_on_the_results": {"notes_with_values_in_HSE06_unless_they_name_another_method": ["In the search for starts Al_Ga–Fe_Ga(+1) had another spin within 0.1 eV, so its spin is undecided.", "In r²SCAN the search's lowest Al_Ga–Fe_Ga(+1) had a net spin of 2 μB, but that method's values here are at HSE06's spin.", "In DD-r²SCAN the carrier changes its orbital on the defect between the minima. The curves keep to one orbital, so barriers beyond that change are less sure."]}, "run_times": ["HSE06 relaxation and search for lower electronic states in our DFT code, 3 runs (170 atoms): 35 to 49 s each on one H100.", "HSE06 in our DFT code: both charges' relaxations, the points of both curves, and the searches for lower electronic states (170 atoms): 293 s on one H100.", "HSE06 relaxation of the perfect supercell, and band edges in the primitive cell, in our DFT code (170 atoms): 19 s on one H200.", "HSE06 electron–phonon couplings with the band edges in our DFT code (170 atoms): 210 s on one H100.", "DD-r²SCAN in our DFT code: both charges' relaxations, the points of both curves, and the searches for lower electronic states (170 atoms): 583 s on one H100.", "DD-r²SCAN relaxation of the perfect supercell, and band edges in the primitive cell, in our DFT code (170 atoms): 17 s on one H200.", "HISS in our DFT code: both charges' relaxations, the points of both curves, and the searches for lower electronic states (170 atoms): 363 s on one H100.", "HISS relaxation of the perfect supercell, and band edges in the primitive cell, in our DFT code (170 atoms): 51 s on one H200.", "r²SCAN in our DFT code: both charges' relaxations, the points of both curves, and the searches for lower electronic states (170 atoms): 1,623 s on 32 vCPUs (Intel Xeon 6975P-C).", "r²SCAN relaxation of the perfect supercell, and band edges in the primitive cell, in our DFT code (170 atoms): 20 s on 32 vCPUs (AMD EPYC)."]}